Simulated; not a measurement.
{"formula": "Fe9Al15O32", "space_group": "C2", "property": "relaxed structure and formation energy", "method": {"name": "r²SCAN+U (U = 2.5 eV on Fe)", "program": "dft", "known_error": "On oxides and halides with a U in our tests, it missed measured formation enthalpies by 0.03 eV per atom and volumes by 1% on average. Its competing phases and elements may have used any of our builds. Put on one zero, their energies agreed within 0.13 meV per atom in nine of ten, but about one magnetic run in fifty ended in another state."}, "notes": ["A learned potential took the relaxation's first steps, and DFT finished it. No distortion of lower symmetry was looked for, except any that an order of spins or orbitals brings, so the crystal may be unstable against one.", "The hull is built from a list of measured and predicted phases of these elements, in the same method. Most of those were relaxed by a learned potential and then loosely by DFT, which in a few left the potential's cell as it was.", "The energies of the metals with a U, and of O₂, F₂ and Cl₂, each have a shift that is fitted to measured formation enthalpies.", "A label such as Fe1 counts that element's sites, in the structure's order.", "The formation energy is relative to Fe's fitted energy, fcc Al and O₂'s fitted energy.", "In our tests on oxides, the gap in r²SCAN with a U missed measured ones by 0.5 eV on average, and was about as often too wide as too narrow.", "r²SCAN+U can choose the wrong magnetic order, or give one to a crystal that really has none.", "With a U, an order of the d orbitals can distort a crystal far more than it really does."], "caution": "Some of these results are doubtful; see the notes after them.", "values": {"formation_energy_eV_per_atom": -2.78, "energy_above_hull_meV_per_atom": 5, "band_gap_eV": 1.27, "density_g_per_cm3": 4.31, "volume_Å3_per_atom": 9.76, "magnetic_order": "antiferromagnetic", "kind_of_order_is_decided_in_this_method": true, "net_moment_μB_per_formula_unit": 0.0, "dimensions_of_bonding": 3, "is_polar": true, "nearest_neighbours_Å": {"Al–O": 1.9, "Fe–O": 1.97}, "neighbours": {"Fe1": "6 O (2 at 2.00 and 4 at 2.02 Å) [FeO₆ octahedron, angles 79 to 102°]", "Fe2, Fe3, Fe4 and Fe5": "4 O at 1.97 to 2.00 Å [FeO₄ tetrahedron, angles 105 to 114°]", "Al1, Al2, Al3, Al4, Al5, Al6, Al7 and Al8": "6 O at 1.90 to 1.94 Å [AlO₆ octahedron, angles 82 to 99°]", "O1, O2, O3, O4, O5, O6, O9, O10, O11, O12, O13, O15 and O16": "3 Al at 1.91 to 1.94 Å and 1 Fe at 1.98 to 2.00 Å", "O7, O8 and O14": "2 Al at 1.90 to 1.92 Å and 2 Fe at 1.97 to 2.02 Å"}, "shortest_distances_of_other_pairs_Å": {"Al–Al": 2.87, "Fe–Al": 2.89, "Fe–Fe": 3.36}, "lowest_mixture_of_other_formulas": [{"formula": "FeAl2O4", "space_group": "I4_1/amd", "share_of_atoms": 0.938, "formation_energy_eV_per_atom": -2.86, "structure_is_from": "the Materials Project"}, {"formula": "Fe3O4", "space_group": "Imma", "share_of_atoms": 0.062, "formation_energy_eV_per_atom": -1.65, "structure_is_from": "the Materials Project"}], "energy_above_that_mixture_meV_per_atom": 5}, "structure": {"cell": {"a": 10.041, "b": 5.774, "c": 19.167, "beta": 100.48}, "sites": [["Fe", "2a", 0, 0, 0], ["Fe", "4c", 0.0305, 0.5056, 0.095], ["Fe", "4c", 0.0337, 0.0064, 0.5928], ["Fe", "4c", 0.212, 0.0122, 0.157], ["Fe", "4c", 0.2229, 0.5134, 0.6563], ["Al", "2b", 0, 0.5054, 0.5], ["Al", "4c", 0.0064, 0.2648, 0.7495], ["Al", "4c", 0.0057, 0.7647, 0.7485], ["Al", "4c", 0.1218, 0.5099, 0.3754], ["Al", "4c", 0.1309, 0.0089, 0.8736], ["Al", "4c", 0.2439, 0.5154, 0.2506], ["Al", "4c", 0.2499, 0.2522, 0.0007], ["Al", "4c", 0.2497, 0.2559, 0.4995], ["O", "4c", 0.0375, 0.0139, 0.1929], ["O", "4c", 0.0474, 0.5144, 0.6906], ["O", "4c", 0.0596, 0.5162, 0.2001], ["O", "4c", 0.0726, 0.0154, 0.6983], ["O", "4c", 0.0736, 0.2876, 0.4415], ["O", "4c", 0.0736, 0.7269, 0.4425], ["O", "4c", 0.0796, 0.2279, 0.9388], ["O", "4c", 0.0808, 0.7805, 0.9367], ["O", "4c", 0.1709, 0.2945, 0.3085], ["O", "4c", 0.1707, 0.7322, 0.3099], ["O", "4c", 0.1823, 0.2309, 0.8084], ["O", "4c", 0.183, 0.7947, 0.807], ["O", "4c", 0.1851, 0.5046, 0.5509], ["O", "4c", 0.1913, 0.0001, 0.0522], ["O", "4c", 0.2028, 0.5032, 0.0579], ["O", "4c", 0.2092, 0.0069, 0.5591]], "relaxed_in": "r²SCAN+U (U = 2.5 eV on Fe)", "before_relaxation": {"source": "a calculated one from the Materials Project", "space_group": "C2/m", "cell": {"a": 10.159, "b": 5.813, "c": 19.309, "beta": 99.65}, "sites": [["Fe", "2a", 0, 0, 0], ["Fe", "4i", 0.0315, 0, 0.593], ["Fe", "4i", 0.2182, 0, 0.1571], ["Fe", "4i", 0.2823, 0, 0.3434], ["Fe", "4i", 0.4695, 0, 0.9067], ["Al", "2d", 0, 0.5, 0.5], ["Al", "4e", 0.25, 0.25, 0], ["Al", "4f", 0.25, 0.25, 0.5], ["Al", "4i", 0.1272, 0, 0.8743], ["Al", "4i", 0.2502, 0, 0.7492], ["Al", "4i", 0.3747, 0, 0.6247], ["Al", "8j", 0, 0.2494, 0.2504], ["O", "4i", 0.0422, 0, 0.1918], ["O", "4i", 0.0675, 0, 0.6986], ["O", "4i", 0.1858, 0, 0.0508], ["O", "4i", 0.2077, 0, 0.559], ["O", "4i", 0.2949, 0, 0.9406], ["O", "4i", 0.3171, 0, 0.449], ["O", "4i", 0.4328, 0, 0.8005], ["O", "4i", 0.4583, 0, 0.3094], ["O", "8j", 0.0746, 0.2803, 0.4418], ["O", "8j", 0.079, 0.2218, 0.94], ["O", "8j", 0.1751, 0.2795, 0.3089], ["O", "8j", 0.1764, 0.2189, 0.8075]]}}, "notes_on_the_results": {"notes": ["The crystal's relaxation began in space group C2/m with 56 atoms in the primitive cell, and didn't keep that symmetry.", "Through its 4 to 6 O, each Fe shares edges with 0 to 6 Al, and corners with 0 to 6 Fe (Fe–O–Fe 115 to 117°) and 0 to 12 Al. Through its 6 O, each Al shares edges with 0 to 2 Fe and 4 to 6 Al, and corners with 6 Fe.", "Another structure of this formula, one from the Materials Project in space group C2/m, lies 1 meV per atom below the crystal, which counts as a tie, and has nearly the same volume.", "Occupations of the d shells' natural orbitals, out of 1 for each spin, with U = 2.5 eV on Fe: Fe1, majority 1.00 × 3, 0.99 × 2 and minority 0.29, 0.28, 0.09, 0.07 × 2; Fe3, majority 1.00 × 2, 0.99 × 3 and minority 0.99, 0.09 × 2, 0.07, 0.04; Fe4, majority 1.00 × 2, 0.99 × 3 and minority 0.99, 0.10, 0.09, 0.06, 0.04; Fe5, majority 1.00 × 2, 0.99 × 3 and minority 0.99, 0.09 × 2, 0.07, 0.04. Other sites are left out.", "The electrons with a U may settle in several states, and this is the lowest that a search found in this cell. The orbitals with a U have less symmetry than the starting structure, and the atoms were free to follow.", "Whether the band gap is direct is left open, since the calculated cell, of 112 atoms, is nearly 8 copies of a smaller one, whose bands it folds together."]}, "run_times": {"relaxation_and_ground_state": ["The learned potential PET-OMat, first guess at the structure, which DFT may not use (56 atoms): 15 s on 4 vCPUs (AMD EPYC).", "r²SCAN+U single point, 76 runs: from 14 s (56 atoms, 16 k-points, spin-polarised, light settings) to 1.8 min (112 atoms, 10 k-points, spin-polarised, light settings) on 16 vCPUs, summing to 46 min.", "r²SCAN+U search for the lowest filling of the orbitals, 3 runs (spin-polarised, light settings): from 5.4 min (112 atoms, 6 k-points) to 25 min (56 atoms, 9 k-points) on 16 vCPUs (Intel Xeon), summing to 38 min.", "r²SCAN+U relaxation, 10 runs (spin-polarised): from 30 s (56 atoms, 16 k-points, 2 steps) to 7.5 min (112 atoms, 15 k-points, 7 steps) on 16 vCPUs, summing to 33 min.", "r²SCAN+U single point with band energies, 2 runs (112 atoms, 49 k-points, spin-polarised): 7.7 min (bands at 35 k-points) and 10 min (bands at 34 k-points) on 16 vCPUs (Intel Xeon).", "Together these used 36 vCPU-hours."]}}